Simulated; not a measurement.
{"series": "O₂ molecules in amorphous In–Ga–Zn oxides with In:Zn = 1:1", "what_changes": "Ga's share of the cations, and the rate of cooling where the members' names differ in it", "about": "These values are gathered from the members' own records, and the series may have further members that aren't given here. A pair of members is compared in the methods that have both. The methods disagree on it if two put it in opposite orders, each by more than any stated margin, and it's otherwise too close to tell if one is within that margin. Signs are counted likewise. A percentage is null where the mean size is within the margin. Agreement between methods doesn't show that they're right.", "quantities": [{"quantity": "the mean over sites of the level (0/−2) from the conduction edge, in eV", "methods_and_checks": ["Plane-wave PAW DFT in our DFT code, in periodic amorphous cells of about 72 metal atoms that a learned potential quenched and r²SCAN relaxed. r²SCAN found the structures, and the hybrids are single points there. DD-PBE0 has 1/ε∞ of exact exchange, and HISS is a double range-separated hybrid. Each site is an O that was chosen beside its cell's widest void. \"HSE06, relaxed\" is no single point, but has each structure converged again in HSE06. At each charge DFT relaxed starting structures about the site. Where a first round of those gave a form of the wanted sort, with an even number of electrons, a learned potential proposed more. The lowest form of that sort was taken, which needn't be the lowest in the cell. Where hops were searched, it then settled, step by step, into any lower minimum that it reaches with its charge kept, either over less than 0.2 eV or, if that minimum is no hop away, by a way no higher than its lowest hop. The film wasn't annealed about it. The two added O stay bonded: as a molecule at 0, a superoxide at −1 and a peroxide at −2. Unlike other even forms, the molecule was relaxed with spin, as a triplet, and has to keep at least 1.4 of its spin of 2 on its own atoms. Two separate added O may lie lower, and so may the charge −4, as two oxide ions. The first starts lay within about 3.5 Å of the chosen O, and were followed wherever they relaxed to. No dispersion correction was added, which would lower a molecule's energy in the film. Its turning and rattling are treated as harmonic vibrations, which is crude in a wide void. A formation energy has the Fermi level at the same method's conduction edge, counts O from ½O₂ at rest, and has Kumagai and Oba's correction for a charge's images. A level (q/q′) is the Fermi level at which those charges' lowest forms tie. Unless they say otherwise, levels are counted from the same method's conduction edge in the perfect cell, with its atoms at rest, so a positive one is in the band. The valence edge is that cell's highest filled level, and a level under it means that the holes would rather be in the band. Two charges' forms may lie at different places, and what is calculated from both then includes the energy of that move. A site that has no such form, as one that traps nothing, has no value. Two sites that lead to one form count once. The methods share their sites, so they can agree on a difference that is only the sites' scatter. At 30 sites of ten such defects in three compositions, r²SCAN's search was repeated with up to twice the starts and other random shakes. Of their 55 forms, 51 kept their energy within 0.05 eV. The other four differed by 0.3 to 0.5 eV (20 to 35% of r²SCAN's mean gap), two each way, so a search can miss a lower form. In cells four times as large, relaxed again in r²SCAN at the lower cutoff and with no new search, 55 formation energies moved by 0.13 eV, and 39 levels by 0.12 (root mean squares; both about 9% of that gap). Those of charged added O, of two holes and of two trapped electrons moved by up to 0.5. At the same structures, 16 r²SCAN levels differed in VASP by 0.04 eV, and 47 formation energies by 0.08 (root mean squares; 3 and 6% of that gap). From each method's conduction edge, 27 two-electron levels of added O, and of N, F or Cl in an O's place, lay on average 0.60 eV higher in r²SCAN than in the RPA with G₀W₀'s edge, and 0.42 higher in HSE06 (20 and 14% of G₀W₀'s gap). DD-PBE0's and HISS's differed from the RPA's by 2 and 4% of it (root mean squares). No energy or level of this defect in an amorphous film was compared with a measurement, so those and their trends with composition are unchecked. We found no sound measured energy of a peroxide of In, Ga or Zn. In crystals, the enthalpies of making Li₂O₂, SrO₂ and BaO₂ from their metals' oxides and O₂ were compared with measured ones, at 298 K and with r²SCAN's harmonic modes. HSE06's were too high by 0.29 eV for each added O (a root mean square; 49% of their size), which misses our bar of 0.2 eV, DD-PBE0's by 49%, HISS's by 41% and r²SCAN's by 27%. HSE06's changes between metals were off by 17% of the measured changes, within our bar of 50%. HSE06's gap of amorphous InGaZnO₄ is 21% under measured ones, and DD-PBE0's and HISS's are 8 to 9% over."], "members": [{"member": "In:Ga:Zn = 1:0:1, cooled at 10 K/ps", "note": "Over 7 of 7 sites, with a standard error of about 0.07. Hops were searched at 7 sites, which lets a form settle lower.", "r²SCAN": -0.16, "HSE06": -0.39, "DD-PBE0": -0.69, "HISS": -0.86, "HSE06, relaxed": -0.42}, {"member": "In:Ga:Zn = 2:1:2, cooled at 10 K/ps", "note": "Over 6 of 7 sites, with a standard error of about 0.10. Hops were searched at 7 sites, which lets a form settle lower.", "r²SCAN": -0.25, "HSE06": -0.45, "DD-PBE0": -0.82, "HISS": -0.89, "HSE06, relaxed": -0.48}, {"member": "In:Ga:Zn = 1:1:1, cooled at 10 K/ps", "note": "Over 7 of 8 sites, with a standard error of about 0.07. Hops were searched at 8 sites, which lets a form settle lower.", "r²SCAN": -0.4, "HSE06": -0.6, "DD-PBE0": -1.0, "HISS": -1.04, "HSE06, relaxed": -0.63}, {"member": "In:Ga:Zn = 1:2:1, cooled at 10 K/ps", "note": "Over 8 of 8 sites, with a standard error of about 0.07. Hops were searched at 8 sites, which lets a form settle lower.", "r²SCAN": -0.45, "HSE06": -0.66, "DD-PBE0": -1.1, "HISS": -1.09, "HSE06, relaxed": -0.69}, {"member": "In:Ga:Zn = 1:4:1, cooled at 10 K/ps", "note": "Over 8 of 8 sites, with a standard error of about 0.08. Hops were searched at 8 sites, which lets a form settle lower.", "r²SCAN": -0.56, "HSE06": -0.77, "DD-PBE0": -1.25, "HISS": -1.19, "HSE06, relaxed": -0.8}], "agreement": {"margin": 0.15, "all methods": {"on_each_member's_sign": {"agree": 5, "disagree": 0}, "on_each_pair's_order": {"agree": 5, "disagree": 0, "too_close_to_tell": 5}}, "HSE06 against r²SCAN": {"on_each_member's_sign": {"agree": 5, "disagree": 0}, "on_each_pair's_order": {"agree": 6, "disagree": 0, "too_close_to_tell": 4}, "mean_difference": -0.21, "mean_absolute_difference_as_percent_of_the_mean_size": 57.7, "mean_absolute_difference_in_changes_between_members_as_percent_of_their_mean_size": 7.0}, "DD-PBE0 against r²SCAN": {"on_each_member's_sign": {"agree": 5, "disagree": 0}, "on_each_pair's_order": {"agree": 6, "disagree": 0, "too_close_to_tell": 4}, "mean_difference": -0.608, "mean_absolute_difference_as_percent_of_the_mean_size": 167.0, "mean_absolute_difference_in_changes_between_members_as_percent_of_their_mean_size": 40.0}, "HISS against r²SCAN": {"on_each_member's_sign": {"agree": 5, "disagree": 0}, "on_each_pair's_order": {"agree": 5, "disagree": 0, "too_close_to_tell": 5}, "mean_difference": -0.65, "mean_absolute_difference_as_percent_of_the_mean_size": 178.6, "mean_absolute_difference_in_changes_between_members_as_percent_of_their_mean_size": 14.0}, "HSE06, relaxed against r²SCAN": {"on_each_member's_sign": {"agree": 5, "disagree": 0}, "on_each_pair's_order": {"agree": 6, "disagree": 0, "too_close_to_tell": 4}, "mean_difference": -0.24, "mean_absolute_difference_as_percent_of_the_mean_size": 65.9, "mean_absolute_difference_in_changes_between_members_as_percent_of_their_mean_size": 7.0}}}, {"quantity": "the mean over sites of the level (0/−1) from the conduction edge, in eV", "methods_and_checks": ["Plane-wave PAW DFT in our DFT code, in periodic amorphous cells of about 72 metal atoms that a learned potential quenched and r²SCAN relaxed. r²SCAN found the structures, and the hybrids are single points there. DD-PBE0 has 1/ε∞ of exact exchange, and HISS is a double range-separated hybrid. Each site is an O that was chosen beside its cell's widest void. \"HSE06, relaxed\" is no single point, but has each structure converged again in HSE06. At each charge DFT relaxed starting structures about the site. Where a first round of those gave a form of the wanted sort, with an even number of electrons, a learned potential proposed more. The lowest form of that sort was taken, which needn't be the lowest in the cell. Where hops were searched, it then settled, step by step, into any lower minimum that it reaches with its charge kept, either over less than 0.2 eV or, if that minimum is no hop away, by a way no higher than its lowest hop. The film wasn't annealed about it. The two added O stay bonded: as a molecule at 0, a superoxide at −1 and a peroxide at −2. Unlike other even forms, the molecule was relaxed with spin, as a triplet, and has to keep at least 1.4 of its spin of 2 on its own atoms. Two separate added O may lie lower, and so may the charge −4, as two oxide ions. The first starts lay within about 3.5 Å of the chosen O, and were followed wherever they relaxed to. No dispersion correction was added, which would lower a molecule's energy in the film. Its turning and rattling are treated as harmonic vibrations, which is crude in a wide void. A formation energy has the Fermi level at the same method's conduction edge, counts O from ½O₂ at rest, and has Kumagai and Oba's correction for a charge's images. A level (q/q′) is the Fermi level at which those charges' lowest forms tie. Unless they say otherwise, levels are counted from the same method's conduction edge in the perfect cell, with its atoms at rest, so a positive one is in the band. The valence edge is that cell's highest filled level, and a level under it means that the holes would rather be in the band. Two charges' forms may lie at different places, and what is calculated from both then includes the energy of that move. A site that has no such form, as one that traps nothing, has no value. Two sites that lead to one form count once. The methods share their sites, so they can agree on a difference that is only the sites' scatter. At 30 sites of ten such defects in three compositions, r²SCAN's search was repeated with up to twice the starts and other random shakes. Of their 55 forms, 51 kept their energy within 0.05 eV. The other four differed by 0.3 to 0.5 eV (20 to 35% of r²SCAN's mean gap), two each way, so a search can miss a lower form. In cells four times as large, relaxed again in r²SCAN at the lower cutoff and with no new search, 55 formation energies moved by 0.13 eV, and 39 levels by 0.12 (root mean squares; both about 9% of that gap). Those of charged added O, of two holes and of two trapped electrons moved by up to 0.5. At the same structures, 16 r²SCAN levels differed in VASP by 0.04 eV, and 47 formation energies by 0.08 (root mean squares; 3 and 6% of that gap). From each method's conduction edge, 27 two-electron levels of added O, and of N, F or Cl in an O's place, lay on average 0.60 eV higher in r²SCAN than in the RPA with G₀W₀'s edge, and 0.42 higher in HSE06 (20 and 14% of G₀W₀'s gap). DD-PBE0's and HISS's differed from the RPA's by 2 and 4% of it (root mean squares). No energy or level of this defect in an amorphous film was compared with a measurement, so those and their trends with composition are unchecked. We found no sound measured energy of a peroxide of In, Ga or Zn. In crystals, the enthalpies of making Li₂O₂, SrO₂ and BaO₂ from their metals' oxides and O₂ were compared with measured ones, at 298 K and with r²SCAN's harmonic modes. HSE06's were too high by 0.29 eV for each added O (a root mean square; 49% of their size), which misses our bar of 0.2 eV, DD-PBE0's by 49%, HISS's by 41% and r²SCAN's by 27%. HSE06's changes between metals were off by 17% of the measured changes, within our bar of 50%. HSE06's gap of amorphous InGaZnO₄ is 21% under measured ones, and DD-PBE0's and HISS's are 8 to 9% over."], "members": [{"member": "In:Ga:Zn = 1:0:1, cooled at 10 K/ps", "note": "Over 6 of 7 sites, with a standard error of about 0.12. Hops were searched at 7 sites, which lets a form settle lower.", "r²SCAN": -0.22, "HSE06": -0.5, "DD-PBE0": -0.8, "HISS": -0.99, "HSE06, relaxed": -0.51}, {"member": "In:Ga:Zn = 2:1:2, cooled at 10 K/ps", "note": "Over 6 of 7 sites, with a standard error of about 0.08. Hops were searched at 7 sites, which lets a form settle lower.", "r²SCAN": -0.32, "HSE06": -0.52, "DD-PBE0": -0.88, "HISS": -0.94, "HSE06, relaxed": -0.54}, {"member": "In:Ga:Zn = 1:1:1, cooled at 10 K/ps", "note": "Over 7 of 8 sites, with a standard error of about 0.14. Hops were searched at 8 sites, which lets a form settle lower.", "r²SCAN": -0.55, "HSE06": -0.76, "DD-PBE0": -1.18, "HISS": -1.24, "HSE06, relaxed": -0.79}, {"member": "In:Ga:Zn = 1:2:1, cooled at 10 K/ps", "note": "Over 8 of 8 sites, with a standard error of about 0.10. Hops were searched at 8 sites, which lets a form settle lower.", "r²SCAN": -0.61, "HSE06": -0.84, "DD-PBE0": -1.29, "HISS": -1.26, "HSE06, relaxed": -0.87}, {"member": "In:Ga:Zn = 1:4:1, cooled at 10 K/ps", "note": "Over 8 of 8 sites, with a standard error of about 0.13. Hops were searched at 8 sites, which lets a form settle lower.", "r²SCAN": -0.58, "HSE06": -0.84, "DD-PBE0": -1.32, "HISS": -1.31, "HSE06, relaxed": -0.86}], "agreement": {"margin": 0.2, "all methods": {"on_each_member's_sign": {"agree": 5, "disagree": 0}, "on_each_pair's_order": {"agree": 6, "disagree": 0, "too_close_to_tell": 4}}, "HSE06 against r²SCAN": {"on_each_member's_sign": {"agree": 5, "disagree": 0}, "on_each_pair's_order": {"agree": 6, "disagree": 0, "too_close_to_tell": 4}, "mean_difference": -0.236, "mean_absolute_difference_as_percent_of_the_mean_size": 51.8, "mean_absolute_difference_in_changes_between_members_as_percent_of_their_mean_size": 20.2}, "DD-PBE0 against r²SCAN": {"on_each_member's_sign": {"agree": 5, "disagree": 0}, "on_each_pair's_order": {"agree": 6, "disagree": 0, "too_close_to_tell": 4}, "mean_difference": -0.638, "mean_absolute_difference_as_percent_of_the_mean_size": 139.9, "mean_absolute_difference_in_changes_between_members_as_percent_of_their_mean_size": 44.2}, "HISS against r²SCAN": {"on_each_member's_sign": {"agree": 5, "disagree": 0}, "on_each_pair's_order": {"agree": 6, "disagree": 0, "too_close_to_tell": 4}, "mean_difference": -0.692, "mean_absolute_difference_as_percent_of_the_mean_size": 151.8, "mean_absolute_difference_in_changes_between_members_as_percent_of_their_mean_size": 36.5}, "HSE06, relaxed against r²SCAN": {"on_each_member's_sign": {"agree": 5, "disagree": 0}, "on_each_pair's_order": {"agree": 6, "disagree": 0, "too_close_to_tell": 4}, "mean_difference": -0.258, "mean_absolute_difference_as_percent_of_the_mean_size": 56.6, "mean_absolute_difference_in_changes_between_members_as_percent_of_their_mean_size": 17.3}}}, {"quantity": "the mean over sites of the level (−1/−2) from the conduction edge, in eV", "methods_and_checks": ["Plane-wave PAW DFT in our DFT code, in periodic amorphous cells of about 72 metal atoms that a learned potential quenched and r²SCAN relaxed. r²SCAN found the structures, and the hybrids are single points there. DD-PBE0 has 1/ε∞ of exact exchange, and HISS is a double range-separated hybrid. Each site is an O that was chosen beside its cell's widest void. \"HSE06, relaxed\" is no single point, but has each structure converged again in HSE06. At each charge DFT relaxed starting structures about the site. Where a first round of those gave a form of the wanted sort, with an even number of electrons, a learned potential proposed more. The lowest form of that sort was taken, which needn't be the lowest in the cell. Where hops were searched, it then settled, step by step, into any lower minimum that it reaches with its charge kept, either over less than 0.2 eV or, if that minimum is no hop away, by a way no higher than its lowest hop. The film wasn't annealed about it. The two added O stay bonded: as a molecule at 0, a superoxide at −1 and a peroxide at −2. Unlike other even forms, the molecule was relaxed with spin, as a triplet, and has to keep at least 1.4 of its spin of 2 on its own atoms. Two separate added O may lie lower, and so may the charge −4, as two oxide ions. The first starts lay within about 3.5 Å of the chosen O, and were followed wherever they relaxed to. No dispersion correction was added, which would lower a molecule's energy in the film. Its turning and rattling are treated as harmonic vibrations, which is crude in a wide void. A formation energy has the Fermi level at the same method's conduction edge, counts O from ½O₂ at rest, and has Kumagai and Oba's correction for a charge's images. A level (q/q′) is the Fermi level at which those charges' lowest forms tie. Unless they say otherwise, levels are counted from the same method's conduction edge in the perfect cell, with its atoms at rest, so a positive one is in the band. The valence edge is that cell's highest filled level, and a level under it means that the holes would rather be in the band. Two charges' forms may lie at different places, and what is calculated from both then includes the energy of that move. A site that has no such form, as one that traps nothing, has no value. Two sites that lead to one form count once. The methods share their sites, so they can agree on a difference that is only the sites' scatter. At 30 sites of ten such defects in three compositions, r²SCAN's search was repeated with up to twice the starts and other random shakes. Of their 55 forms, 51 kept their energy within 0.05 eV. The other four differed by 0.3 to 0.5 eV (20 to 35% of r²SCAN's mean gap), two each way, so a search can miss a lower form. In cells four times as large, relaxed again in r²SCAN at the lower cutoff and with no new search, 55 formation energies moved by 0.13 eV, and 39 levels by 0.12 (root mean squares; both about 9% of that gap). Those of charged added O, of two holes and of two trapped electrons moved by up to 0.5. At the same structures, 16 r²SCAN levels differed in VASP by 0.04 eV, and 47 formation energies by 0.08 (root mean squares; 3 and 6% of that gap). From each method's conduction edge, 27 two-electron levels of added O, and of N, F or Cl in an O's place, lay on average 0.60 eV higher in r²SCAN than in the RPA with G₀W₀'s edge, and 0.42 higher in HSE06 (20 and 14% of G₀W₀'s gap). DD-PBE0's and HISS's differed from the RPA's by 2 and 4% of it (root mean squares). No energy or level of this defect in an amorphous film was compared with a measurement, so those and their trends with composition are unchecked. We found no sound measured energy of a peroxide of In, Ga or Zn. In crystals, the enthalpies of making Li₂O₂, SrO₂ and BaO₂ from their metals' oxides and O₂ were compared with measured ones, at 298 K and with r²SCAN's harmonic modes. HSE06's were too high by 0.29 eV for each added O (a root mean square; 49% of their size), which misses our bar of 0.2 eV, DD-PBE0's by 49%, HISS's by 41% and r²SCAN's by 27%. HSE06's changes between metals were off by 17% of the measured changes, within our bar of 50%. HSE06's gap of amorphous InGaZnO₄ is 21% under measured ones, and DD-PBE0's and HISS's are 8 to 9% over."], "members": [{"member": "In:Ga:Zn = 1:0:1, cooled at 10 K/ps", "note": "Over 6 of 7 sites, with a standard error of about 0.13. Hops were searched at 7 sites, which lets a form settle lower.", "r²SCAN": -0.08, "HSE06": -0.28, "DD-PBE0": -0.57, "HISS": -0.74, "HSE06, relaxed": -0.32}, {"member": "In:Ga:Zn = 2:1:2, cooled at 10 K/ps", "note": "Over 7 of 7 sites, with a standard error of about 0.15. Hops were searched at 7 sites, which lets a form settle lower.", "r²SCAN": -0.14, "HSE06": -0.36, "DD-PBE0": -0.72, "HISS": -0.82, "HSE06, relaxed": -0.38}, {"member": "In:Ga:Zn = 1:1:1, cooled at 10 K/ps", "note": "Over 8 of 8 sites, with a standard error of about 0.07. Hops were searched at 8 sites, which lets a form settle lower.", "r²SCAN": -0.24, "HSE06": -0.42, "DD-PBE0": -0.81, "HISS": -0.82}, {"member": "In:Ga:Zn = 1:2:1, cooled at 10 K/ps", "note": "Over 8 of 8 sites, with a standard error of about 0.09. Hops were searched at 8 sites, which lets a form settle lower.", "r²SCAN": -0.29, "HSE06": -0.47, "DD-PBE0": -0.92, "HISS": -0.92, "HSE06, relaxed": -0.51}, {"member": "In:Ga:Zn = 1:4:1, cooled at 10 K/ps", "note": "Over 8 of 8 sites, with a standard error of about 0.10. Hops were searched at 8 sites, which lets a form settle lower.", "r²SCAN": -0.53, "HSE06": -0.71, "DD-PBE0": -1.17, "HISS": -1.08, "HSE06, relaxed": -0.74}], "agreement": {"margin": 0.21, "all methods": {"on_each_member's_sign": {"agree": 3, "disagree": 0, "too_close_to_tell": 2}, "on_each_pair's_order": {"agree": 3, "disagree": 0, "too_close_to_tell": 7}}, "HSE06 against r²SCAN": {"on_each_member's_sign": {"agree": 3, "disagree": 0, "too_close_to_tell": 2}, "on_each_pair's_order": {"agree": 4, "disagree": 0, "too_close_to_tell": 6}, "mean_difference": -0.192, "mean_absolute_difference_as_percent_of_the_mean_size": 75.0, "mean_absolute_difference_in_changes_between_members_as_percent_of_their_mean_size": 9.5}, "DD-PBE0 against r²SCAN": {"on_each_member's_sign": {"agree": 3, "disagree": 0, "too_close_to_tell": 2}, "on_each_pair's_order": {"agree": 4, "disagree": 0, "too_close_to_tell": 6}, "mean_difference": -0.582, "mean_absolute_difference_as_percent_of_the_mean_size": 227.3, "mean_absolute_difference_in_changes_between_members_as_percent_of_their_mean_size": 34.3}, "HISS against r²SCAN": {"on_each_member's_sign": {"agree": 3, "disagree": 0, "too_close_to_tell": 2}, "on_each_pair's_order": {"agree": 3, "disagree": 0, "too_close_to_tell": 7}, "mean_difference": -0.62, "mean_absolute_difference_as_percent_of_the_mean_size": 242.2, "mean_absolute_difference_in_changes_between_members_as_percent_of_their_mean_size": 32.4}, "HSE06, relaxed against r²SCAN": {"on_each_member's_sign": {"agree": 2, "disagree": 0, "too_close_to_tell": 2}, "on_each_pair's_order": {"agree": 3, "disagree": 0, "too_close_to_tell": 3}, "mean_difference": -0.227, "mean_absolute_difference_as_percent_of_the_mean_size": 87.5, "mean_absolute_difference_in_changes_between_members_as_percent_of_their_mean_size": 7.3}}}, {"quantity": "the mean over sites of the correlation energy U, which is the second electron's level less the first's, in eV", "methods_and_checks": ["Plane-wave PAW DFT in our DFT code, in periodic amorphous cells of about 72 metal atoms that a learned potential quenched and r²SCAN relaxed. r²SCAN found the structures, and the hybrids are single points there. DD-PBE0 has 1/ε∞ of exact exchange, and HISS is a double range-separated hybrid. Each site is an O that was chosen beside its cell's widest void. \"HSE06, relaxed\" is no single point, but has each structure converged again in HSE06. At each charge DFT relaxed starting structures about the site. Where a first round of those gave a form of the wanted sort, with an even number of electrons, a learned potential proposed more. The lowest form of that sort was taken, which needn't be the lowest in the cell. Where hops were searched, it then settled, step by step, into any lower minimum that it reaches with its charge kept, either over less than 0.2 eV or, if that minimum is no hop away, by a way no higher than its lowest hop. The film wasn't annealed about it. The two added O stay bonded: as a molecule at 0, a superoxide at −1 and a peroxide at −2. Unlike other even forms, the molecule was relaxed with spin, as a triplet, and has to keep at least 1.4 of its spin of 2 on its own atoms. Two separate added O may lie lower, and so may the charge −4, as two oxide ions. The first starts lay within about 3.5 Å of the chosen O, and were followed wherever they relaxed to. No dispersion correction was added, which would lower a molecule's energy in the film. Its turning and rattling are treated as harmonic vibrations, which is crude in a wide void. A formation energy has the Fermi level at the same method's conduction edge, counts O from ½O₂ at rest, and has Kumagai and Oba's correction for a charge's images. A level (q/q′) is the Fermi level at which those charges' lowest forms tie. Unless they say otherwise, levels are counted from the same method's conduction edge in the perfect cell, with its atoms at rest, so a positive one is in the band. The valence edge is that cell's highest filled level, and a level under it means that the holes would rather be in the band. Two charges' forms may lie at different places, and what is calculated from both then includes the energy of that move. A site that has no such form, as one that traps nothing, has no value. Two sites that lead to one form count once. The methods share their sites, so they can agree on a difference that is only the sites' scatter. At 30 sites of ten such defects in three compositions, r²SCAN's search was repeated with up to twice the starts and other random shakes. Of their 55 forms, 51 kept their energy within 0.05 eV. The other four differed by 0.3 to 0.5 eV (20 to 35% of r²SCAN's mean gap), two each way, so a search can miss a lower form. In cells four times as large, relaxed again in r²SCAN at the lower cutoff and with no new search, 55 formation energies moved by 0.13 eV, and 39 levels by 0.12 (root mean squares; both about 9% of that gap). Those of charged added O, of two holes and of two trapped electrons moved by up to 0.5. At the same structures, 16 r²SCAN levels differed in VASP by 0.04 eV, and 47 formation energies by 0.08 (root mean squares; 3 and 6% of that gap). From each method's conduction edge, 27 two-electron levels of added O, and of N, F or Cl in an O's place, lay on average 0.60 eV higher in r²SCAN than in the RPA with G₀W₀'s edge, and 0.42 higher in HSE06 (20 and 14% of G₀W₀'s gap). DD-PBE0's and HISS's differed from the RPA's by 2 and 4% of it (root mean squares). No energy or level of this defect in an amorphous film was compared with a measurement, so those and their trends with composition are unchecked. We found no sound measured energy of a peroxide of In, Ga or Zn. In crystals, the enthalpies of making Li₂O₂, SrO₂ and BaO₂ from their metals' oxides and O₂ were compared with measured ones, at 298 K and with r²SCAN's harmonic modes. HSE06's were too high by 0.29 eV for each added O (a root mean square; 49% of their size), which misses our bar of 0.2 eV, DD-PBE0's by 49%, HISS's by 41% and r²SCAN's by 27%. HSE06's changes between metals were off by 17% of the measured changes, within our bar of 50%. HSE06's gap of amorphous InGaZnO₄ is 21% under measured ones, and DD-PBE0's and HISS's are 8 to 9% over."], "members": [{"member": "In:Ga:Zn = 1:0:1, cooled at 10 K/ps", "note": "Over 6 of 7 sites, with a standard error of about 0.18. Hops were searched at 7 sites, which lets a form settle lower.", "r²SCAN": 0.15, "HSE06": 0.22, "DD-PBE0": 0.23, "HISS": 0.25, "HSE06, relaxed": 0.2}, {"member": "In:Ga:Zn = 2:1:2, cooled at 10 K/ps", "note": "Over 6 of 7 sites, with a standard error of about 0.17. Hops were searched at 7 sites, which lets a form settle lower.", "r²SCAN": 0.15, "HSE06": 0.13, "DD-PBE0": 0.13, "HISS": 0.1, "HSE06, relaxed": 0.12}, {"member": "In:Ga:Zn = 1:1:1, cooled at 10 K/ps", "note": "Over 8 of 8 sites, with a standard error of about 0.17. Hops were searched at 8 sites, which lets a form settle lower.", "r²SCAN": 0.32, "HSE06": 0.37, "DD-PBE0": 0.38, "HISS": 0.44}, {"member": "In:Ga:Zn = 1:2:1, cooled at 10 K/ps", "note": "Over 8 of 8 sites, with a standard error of about 0.15. Hops were searched at 8 sites, which lets a form settle lower.", "r²SCAN": 0.31, "HSE06": 0.37, "DD-PBE0": 0.37, "HISS": 0.34, "HSE06, relaxed": 0.36}, {"member": "In:Ga:Zn = 1:4:1, cooled at 10 K/ps", "note": "Over 8 of 8 sites, with a standard error of about 0.17. Hops were searched at 8 sites, which lets a form settle lower.", "r²SCAN": 0.05, "HSE06": 0.13, "DD-PBE0": 0.15, "HISS": 0.23, "HSE06, relaxed": 0.12}], "agreement": {"margin": 0.25, "all methods": {"on_each_member's_sign": {"agree": 2, "disagree": 0, "too_close_to_tell": 3}, "on_each_pair's_order": {"agree": 0, "disagree": 0, "too_close_to_tell": 10}}, "HSE06 against r²SCAN": {"on_each_member's_sign": {"agree": 2, "disagree": 0, "too_close_to_tell": 3}, "on_each_pair's_order": {"agree": 0, "disagree": 0, "too_close_to_tell": 10}, "mean_difference": 0.048, "mean_absolute_difference_as_percent_of_the_mean_size": null, "mean_absolute_difference_in_changes_between_members_as_percent_of_their_mean_size": null}, "DD-PBE0 against r²SCAN": {"on_each_member's_sign": {"agree": 2, "disagree": 0, "too_close_to_tell": 3}, "on_each_pair's_order": {"agree": 0, "disagree": 0, "too_close_to_tell": 10}, "mean_difference": 0.056, "mean_absolute_difference_as_percent_of_the_mean_size": null, "mean_absolute_difference_in_changes_between_members_as_percent_of_their_mean_size": null}, "HISS against r²SCAN": {"on_each_member's_sign": {"agree": 2, "disagree": 0, "too_close_to_tell": 3}, "on_each_pair's_order": {"agree": 0, "disagree": 0, "too_close_to_tell": 10}, "mean_difference": 0.076, "mean_absolute_difference_as_percent_of_the_mean_size": null, "mean_absolute_difference_in_changes_between_members_as_percent_of_their_mean_size": null}, "HSE06, relaxed against r²SCAN": {"on_each_member's_sign": {"agree": 1, "disagree": 0, "too_close_to_tell": 3}, "on_each_pair's_order": {"agree": 0, "disagree": 0, "too_close_to_tell": 6}, "mean_difference": 0.035, "mean_absolute_difference_as_percent_of_the_mean_size": null, "mean_absolute_difference_in_changes_between_members_as_percent_of_their_mean_size": null}}}, {"quantity": "the mean over sites of the formation energy at charge 0, in eV", "methods_and_checks": ["Plane-wave PAW DFT in our DFT code, in periodic amorphous cells of about 72 metal atoms that a learned potential quenched and r²SCAN relaxed. r²SCAN found the structures, and the hybrids are single points there. DD-PBE0 has 1/ε∞ of exact exchange, and HISS is a double range-separated hybrid. Each site is an O that was chosen beside its cell's widest void. \"HSE06, relaxed\" is no single point, but has each structure converged again in HSE06. At each charge DFT relaxed starting structures about the site. Where a first round of those gave a form of the wanted sort, with an even number of electrons, a learned potential proposed more. The lowest form of that sort was taken, which needn't be the lowest in the cell. Where hops were searched, it then settled, step by step, into any lower minimum that it reaches with its charge kept, either over less than 0.2 eV or, if that minimum is no hop away, by a way no higher than its lowest hop. The film wasn't annealed about it. The two added O stay bonded: as a molecule at 0, a superoxide at −1 and a peroxide at −2. Unlike other even forms, the molecule was relaxed with spin, as a triplet, and has to keep at least 1.4 of its spin of 2 on its own atoms. Two separate added O may lie lower, and so may the charge −4, as two oxide ions. The first starts lay within about 3.5 Å of the chosen O, and were followed wherever they relaxed to. No dispersion correction was added, which would lower a molecule's energy in the film. Its turning and rattling are treated as harmonic vibrations, which is crude in a wide void. A formation energy has the Fermi level at the same method's conduction edge, counts O from ½O₂ at rest, and has Kumagai and Oba's correction for a charge's images. A level (q/q′) is the Fermi level at which those charges' lowest forms tie. Unless they say otherwise, levels are counted from the same method's conduction edge in the perfect cell, with its atoms at rest, so a positive one is in the band. The valence edge is that cell's highest filled level, and a level under it means that the holes would rather be in the band. Two charges' forms may lie at different places, and what is calculated from both then includes the energy of that move. A site that has no such form, as one that traps nothing, has no value. Two sites that lead to one form count once. The methods share their sites, so they can agree on a difference that is only the sites' scatter. At 30 sites of ten such defects in three compositions, r²SCAN's search was repeated with up to twice the starts and other random shakes. Of their 55 forms, 51 kept their energy within 0.05 eV. The other four differed by 0.3 to 0.5 eV (20 to 35% of r²SCAN's mean gap), two each way, so a search can miss a lower form. In cells four times as large, relaxed again in r²SCAN at the lower cutoff and with no new search, 55 formation energies moved by 0.13 eV, and 39 levels by 0.12 (root mean squares; both about 9% of that gap). Those of charged added O, of two holes and of two trapped electrons moved by up to 0.5. At the same structures, 16 r²SCAN levels differed in VASP by 0.04 eV, and 47 formation energies by 0.08 (root mean squares; 3 and 6% of that gap). From each method's conduction edge, 27 two-electron levels of added O, and of N, F or Cl in an O's place, lay on average 0.60 eV higher in r²SCAN than in the RPA with G₀W₀'s edge, and 0.42 higher in HSE06 (20 and 14% of G₀W₀'s gap). DD-PBE0's and HISS's differed from the RPA's by 2 and 4% of it (root mean squares). No energy or level of this defect in an amorphous film was compared with a measurement, so those and their trends with composition are unchecked. We found no sound measured energy of a peroxide of In, Ga or Zn. In crystals, the enthalpies of making Li₂O₂, SrO₂ and BaO₂ from their metals' oxides and O₂ were compared with measured ones, at 298 K and with r²SCAN's harmonic modes. HSE06's were too high by 0.29 eV for each added O (a root mean square; 49% of their size), which misses our bar of 0.2 eV, DD-PBE0's by 49%, HISS's by 41% and r²SCAN's by 27%. HSE06's changes between metals were off by 17% of the measured changes, within our bar of 50%. HSE06's gap of amorphous InGaZnO₄ is 21% under measured ones, and DD-PBE0's and HISS's are 8 to 9% over."], "members": [{"member": "In:Ga:Zn = 1:0:1, cooled at 10 K/ps", "note": "Over 7 of 7 sites, with a standard error of about 0.14. Hops were searched at 7 sites, which lets a form settle lower.", "r²SCAN": 0.86, "HSE06": 1.47, "DD-PBE0": 1.45, "HISS": 1.44, "HSE06, relaxed": 1.42}, {"member": "In:Ga:Zn = 2:1:2, cooled at 10 K/ps", "note": "Over 6 of 7 sites, with a standard error of about 0.16. Hops were searched at 7 sites, which lets a form settle lower.", "r²SCAN": 0.67, "HSE06": 1.16, "DD-PBE0": 1.14, "HISS": 1.08, "HSE06, relaxed": 1.13}, {"member": "In:Ga:Zn = 1:1:1, cooled at 10 K/ps", "note": "Over 8 of 8 sites, with a standard error of about 0.15. Hops were searched at 8 sites, which lets a form settle lower.", "r²SCAN": 0.59, "HSE06": 1.03, "DD-PBE0": 1.01, "HISS": 0.94, "HSE06, relaxed": 1.01}, {"member": "In:Ga:Zn = 1:2:1, cooled at 10 K/ps", "note": "Over 8 of 8 sites, with a standard error of about 0.11. Hops were searched at 8 sites, which lets a form settle lower.", "r²SCAN": 0.47, "HSE06": 0.9, "DD-PBE0": 0.87, "HISS": 0.8, "HSE06, relaxed": 0.88}, {"member": "In:Ga:Zn = 1:4:1, cooled at 10 K/ps", "note": "Over 8 of 8 sites, with a standard error of about 0.14. Hops were searched at 8 sites, which lets a form settle lower.", "r²SCAN": 0.78, "HSE06": 1.23, "DD-PBE0": 1.21, "HISS": 1.17, "HSE06, relaxed": 1.22}], "agreement": {"margin": 0.23, "all methods": {"on_each_member's_sign": {"agree": 5, "disagree": 0}, "on_each_pair's_order": {"agree": 3, "disagree": 0, "too_close_to_tell": 7}}, "HSE06 against r²SCAN": {"on_each_member's_sign": {"agree": 5, "disagree": 0}, "on_each_pair's_order": {"agree": 3, "disagree": 0, "too_close_to_tell": 7}, "mean_difference": 0.484, "mean_absolute_difference_as_percent_of_the_mean_size": 71.8, "mean_absolute_difference_in_changes_between_members_as_percent_of_their_mean_size": null}, "DD-PBE0 against r²SCAN": {"on_each_member's_sign": {"agree": 5, "disagree": 0}, "on_each_pair's_order": {"agree": 3, "disagree": 0, "too_close_to_tell": 7}, "mean_difference": 0.462, "mean_absolute_difference_as_percent_of_the_mean_size": 68.5, "mean_absolute_difference_in_changes_between_members_as_percent_of_their_mean_size": null}, "HISS against r²SCAN": {"on_each_member's_sign": {"agree": 5, "disagree": 0}, "on_each_pair's_order": {"agree": 3, "disagree": 0, "too_close_to_tell": 7}, "mean_difference": 0.412, "mean_absolute_difference_as_percent_of_the_mean_size": 61.1, "mean_absolute_difference_in_changes_between_members_as_percent_of_their_mean_size": null}, "HSE06, relaxed against r²SCAN": {"on_each_member's_sign": {"agree": 5, "disagree": 0}, "on_each_pair's_order": {"agree": 3, "disagree": 0, "too_close_to_tell": 7}, "mean_difference": 0.458, "mean_absolute_difference_as_percent_of_the_mean_size": 68.0, "mean_absolute_difference_in_changes_between_members_as_percent_of_their_mean_size": null}}}, {"quantity": "the mean over sites of the formation energy at charge −1, in eV", "methods_and_checks": ["Plane-wave PAW DFT in our DFT code, in periodic amorphous cells of about 72 metal atoms that a learned potential quenched and r²SCAN relaxed. r²SCAN found the structures, and the hybrids are single points there. DD-PBE0 has 1/ε∞ of exact exchange, and HISS is a double range-separated hybrid. Each site is an O that was chosen beside its cell's widest void. \"HSE06, relaxed\" is no single point, but has each structure converged again in HSE06. At each charge DFT relaxed starting structures about the site. Where a first round of those gave a form of the wanted sort, with an even number of electrons, a learned potential proposed more. The lowest form of that sort was taken, which needn't be the lowest in the cell. Where hops were searched, it then settled, step by step, into any lower minimum that it reaches with its charge kept, either over less than 0.2 eV or, if that minimum is no hop away, by a way no higher than its lowest hop. The film wasn't annealed about it. The two added O stay bonded: as a molecule at 0, a superoxide at −1 and a peroxide at −2. Unlike other even forms, the molecule was relaxed with spin, as a triplet, and has to keep at least 1.4 of its spin of 2 on its own atoms. Two separate added O may lie lower, and so may the charge −4, as two oxide ions. The first starts lay within about 3.5 Å of the chosen O, and were followed wherever they relaxed to. No dispersion correction was added, which would lower a molecule's energy in the film. Its turning and rattling are treated as harmonic vibrations, which is crude in a wide void. A formation energy has the Fermi level at the same method's conduction edge, counts O from ½O₂ at rest, and has Kumagai and Oba's correction for a charge's images. A level (q/q′) is the Fermi level at which those charges' lowest forms tie. Unless they say otherwise, levels are counted from the same method's conduction edge in the perfect cell, with its atoms at rest, so a positive one is in the band. The valence edge is that cell's highest filled level, and a level under it means that the holes would rather be in the band. Two charges' forms may lie at different places, and what is calculated from both then includes the energy of that move. A site that has no such form, as one that traps nothing, has no value. Two sites that lead to one form count once. The methods share their sites, so they can agree on a difference that is only the sites' scatter. At 30 sites of ten such defects in three compositions, r²SCAN's search was repeated with up to twice the starts and other random shakes. Of their 55 forms, 51 kept their energy within 0.05 eV. The other four differed by 0.3 to 0.5 eV (20 to 35% of r²SCAN's mean gap), two each way, so a search can miss a lower form. In cells four times as large, relaxed again in r²SCAN at the lower cutoff and with no new search, 55 formation energies moved by 0.13 eV, and 39 levels by 0.12 (root mean squares; both about 9% of that gap). Those of charged added O, of two holes and of two trapped electrons moved by up to 0.5. At the same structures, 16 r²SCAN levels differed in VASP by 0.04 eV, and 47 formation energies by 0.08 (root mean squares; 3 and 6% of that gap). From each method's conduction edge, 27 two-electron levels of added O, and of N, F or Cl in an O's place, lay on average 0.60 eV higher in r²SCAN than in the RPA with G₀W₀'s edge, and 0.42 higher in HSE06 (20 and 14% of G₀W₀'s gap). DD-PBE0's and HISS's differed from the RPA's by 2 and 4% of it (root mean squares). No energy or level of this defect in an amorphous film was compared with a measurement, so those and their trends with composition are unchecked. We found no sound measured energy of a peroxide of In, Ga or Zn. In crystals, the enthalpies of making Li₂O₂, SrO₂ and BaO₂ from their metals' oxides and O₂ were compared with measured ones, at 298 K and with r²SCAN's harmonic modes. HSE06's were too high by 0.29 eV for each added O (a root mean square; 49% of their size), which misses our bar of 0.2 eV, DD-PBE0's by 49%, HISS's by 41% and r²SCAN's by 27%. HSE06's changes between metals were off by 17% of the measured changes, within our bar of 50%. HSE06's gap of amorphous InGaZnO₄ is 21% under measured ones, and DD-PBE0's and HISS's are 8 to 9% over."], "members": [{"member": "In:Ga:Zn = 1:0:1, cooled at 10 K/ps", "note": "Over 6 of 7 sites, with a standard error of about 0.12. Hops were searched at 7 sites, which lets a form settle lower.", "r²SCAN": 0.65, "HSE06": 0.98, "DD-PBE0": 0.66, "HISS": 0.46, "HSE06, relaxed": 0.92}, {"member": "In:Ga:Zn = 2:1:2, cooled at 10 K/ps", "note": "Over 7 of 7 sites, with a standard error of about 0.14. Hops were searched at 7 sites, which lets a form settle lower.", "r²SCAN": 0.31, "HSE06": 0.6, "DD-PBE0": 0.22, "HISS": 0.11, "HSE06, relaxed": 0.54}, {"member": "In:Ga:Zn = 1:1:1, cooled at 10 K/ps", "note": "Over 7 of 8 sites, with a standard error of about 0.11. Hops were searched at 8 sites, which lets a form settle lower.", "r²SCAN": 0.01, "HSE06": 0.22, "DD-PBE0": -0.22, "HISS": -0.36, "HSE06, relaxed": 0.18}, {"member": "In:Ga:Zn = 1:2:1, cooled at 10 K/ps", "note": "Over 8 of 8 sites, with a standard error of about 0.12. Hops were searched at 8 sites, which lets a form settle lower.", "r²SCAN": -0.13, "HSE06": 0.06, "DD-PBE0": -0.42, "HISS": -0.46, "HSE06, relaxed": 0.01}, {"member": "In:Ga:Zn = 1:4:1, cooled at 10 K/ps", "note": "Over 8 of 8 sites, with a standard error of about 0.13. Hops were searched at 8 sites, which lets a form settle lower.", "r²SCAN": 0.2, "HSE06": 0.39, "DD-PBE0": -0.11, "HISS": -0.14, "HSE06, relaxed": 0.36}], "agreement": {"margin": 0.19, "all methods": {"on_each_member's_sign": {"agree": 1, "disagree": 1, "too_close_to_tell": 3}, "on_each_pair's_order": {"agree": 7, "disagree": 0, "too_close_to_tell": 3}}, "HSE06 against r²SCAN": {"on_each_member's_sign": {"agree": 3, "disagree": 0, "too_close_to_tell": 2}, "on_each_pair's_order": {"agree": 7, "disagree": 0, "too_close_to_tell": 3}, "mean_difference": 0.242, "mean_absolute_difference_as_percent_of_the_mean_size": 93.1, "mean_absolute_difference_in_changes_between_members_as_percent_of_their_mean_size": 20.4}, "DD-PBE0 against r²SCAN": {"on_each_member's_sign": {"agree": 2, "disagree": 0, "too_close_to_tell": 3}, "on_each_pair's_order": {"agree": 7, "disagree": 0, "too_close_to_tell": 3}, "mean_difference": -0.182, "mean_absolute_difference_as_percent_of_the_mean_size": 71.5, "mean_absolute_difference_in_changes_between_members_as_percent_of_their_mean_size": 45.2}, "HISS against r²SCAN": {"on_each_member's_sign": {"agree": 1, "disagree": 0, "too_close_to_tell": 4}, "on_each_pair's_order": {"agree": 7, "disagree": 0, "too_close_to_tell": 3}, "mean_difference": -0.286, "mean_absolute_difference_as_percent_of_the_mean_size": 110.0, "mean_absolute_difference_in_changes_between_members_as_percent_of_their_mean_size": 26.9}, "HSE06, relaxed against r²SCAN": {"on_each_member's_sign": {"agree": 3, "disagree": 0, "too_close_to_tell": 2}, "on_each_pair's_order": {"agree": 7, "disagree": 0, "too_close_to_tell": 3}, "mean_difference": 0.194, "mean_absolute_difference_as_percent_of_the_mean_size": 74.6, "mean_absolute_difference_in_changes_between_members_as_percent_of_their_mean_size": 17.7}}}, {"quantity": "the mean over sites of the formation energy at charge −2, in eV", "methods_and_checks": ["Plane-wave PAW DFT in our DFT code, in periodic amorphous cells of about 72 metal atoms that a learned potential quenched and r²SCAN relaxed. r²SCAN found the structures, and the hybrids are single points there. DD-PBE0 has 1/ε∞ of exact exchange, and HISS is a double range-separated hybrid. Each site is an O that was chosen beside its cell's widest void. \"HSE06, relaxed\" is no single point, but has each structure converged again in HSE06. At each charge DFT relaxed starting structures about the site. Where a first round of those gave a form of the wanted sort, with an even number of electrons, a learned potential proposed more. The lowest form of that sort was taken, which needn't be the lowest in the cell. Where hops were searched, it then settled, step by step, into any lower minimum that it reaches with its charge kept, either over less than 0.2 eV or, if that minimum is no hop away, by a way no higher than its lowest hop. The film wasn't annealed about it. The two added O stay bonded: as a molecule at 0, a superoxide at −1 and a peroxide at −2. Unlike other even forms, the molecule was relaxed with spin, as a triplet, and has to keep at least 1.4 of its spin of 2 on its own atoms. Two separate added O may lie lower, and so may the charge −4, as two oxide ions. The first starts lay within about 3.5 Å of the chosen O, and were followed wherever they relaxed to. No dispersion correction was added, which would lower a molecule's energy in the film. Its turning and rattling are treated as harmonic vibrations, which is crude in a wide void. A formation energy has the Fermi level at the same method's conduction edge, counts O from ½O₂ at rest, and has Kumagai and Oba's correction for a charge's images. A level (q/q′) is the Fermi level at which those charges' lowest forms tie. Unless they say otherwise, levels are counted from the same method's conduction edge in the perfect cell, with its atoms at rest, so a positive one is in the band. The valence edge is that cell's highest filled level, and a level under it means that the holes would rather be in the band. Two charges' forms may lie at different places, and what is calculated from both then includes the energy of that move. A site that has no such form, as one that traps nothing, has no value. Two sites that lead to one form count once. The methods share their sites, so they can agree on a difference that is only the sites' scatter. At 30 sites of ten such defects in three compositions, r²SCAN's search was repeated with up to twice the starts and other random shakes. Of their 55 forms, 51 kept their energy within 0.05 eV. The other four differed by 0.3 to 0.5 eV (20 to 35% of r²SCAN's mean gap), two each way, so a search can miss a lower form. In cells four times as large, relaxed again in r²SCAN at the lower cutoff and with no new search, 55 formation energies moved by 0.13 eV, and 39 levels by 0.12 (root mean squares; both about 9% of that gap). Those of charged added O, of two holes and of two trapped electrons moved by up to 0.5. At the same structures, 16 r²SCAN levels differed in VASP by 0.04 eV, and 47 formation energies by 0.08 (root mean squares; 3 and 6% of that gap). From each method's conduction edge, 27 two-electron levels of added O, and of N, F or Cl in an O's place, lay on average 0.60 eV higher in r²SCAN than in the RPA with G₀W₀'s edge, and 0.42 higher in HSE06 (20 and 14% of G₀W₀'s gap). DD-PBE0's and HISS's differed from the RPA's by 2 and 4% of it (root mean squares). No energy or level of this defect in an amorphous film was compared with a measurement, so those and their trends with composition are unchecked. We found no sound measured energy of a peroxide of In, Ga or Zn. In crystals, the enthalpies of making Li₂O₂, SrO₂ and BaO₂ from their metals' oxides and O₂ were compared with measured ones, at 298 K and with r²SCAN's harmonic modes. HSE06's were too high by 0.29 eV for each added O (a root mean square; 49% of their size), which misses our bar of 0.2 eV, DD-PBE0's by 49%, HISS's by 41% and r²SCAN's by 27%. HSE06's changes between metals were off by 17% of the measured changes, within our bar of 50%. HSE06's gap of amorphous InGaZnO₄ is 21% under measured ones, and DD-PBE0's and HISS's are 8 to 9% over."], "members": [{"member": "In:Ga:Zn = 1:0:1, cooled at 10 K/ps", "note": "Over 7 of 7 sites, with a standard error of about 0.08. Hops were searched at 7 sites, which lets a form settle lower.", "r²SCAN": 0.55, "HSE06": 0.69, "DD-PBE0": 0.08, "HISS": -0.28, "HSE06, relaxed": 0.59}, {"member": "In:Ga:Zn = 2:1:2, cooled at 10 K/ps", "note": "Over 7 of 7 sites, with a standard error of about 0.13. Hops were searched at 7 sites, which lets a form settle lower.", "r²SCAN": 0.17, "HSE06": 0.24, "DD-PBE0": -0.5, "HISS": -0.71, "HSE06, relaxed": 0.16}, {"member": "In:Ga:Zn = 1:1:1, cooled at 10 K/ps", "note": "Over 7 of 8 sites, with a standard error of about 0.12. Hops were searched at 8 sites, which lets a form settle lower.", "r²SCAN": -0.24, "HSE06": -0.19, "DD-PBE0": -1.03, "HISS": -1.16, "HSE06, relaxed": -0.28}, {"member": "In:Ga:Zn = 1:2:1, cooled at 10 K/ps", "note": "Over 8 of 8 sites, with a standard error of about 0.15. Hops were searched at 8 sites, which lets a form settle lower.", "r²SCAN": -0.42, "HSE06": -0.41, "DD-PBE0": -1.34, "HISS": -1.38, "HSE06, relaxed": -0.5}, {"member": "In:Ga:Zn = 1:4:1, cooled at 10 K/ps", "note": "Over 8 of 8 sites, with a standard error of about 0.08. Hops were searched at 8 sites, which lets a form settle lower.", "r²SCAN": -0.33, "HSE06": -0.31, "DD-PBE0": -1.28, "HISS": -1.22, "HSE06, relaxed": -0.38}], "agreement": {"margin": 0.21, "all methods": {"on_each_member's_sign": {"agree": 2, "disagree": 2, "too_close_to_tell": 1}, "on_each_pair's_order": {"agree": 7, "disagree": 0, "too_close_to_tell": 3}}, "HSE06 against r²SCAN": {"on_each_member's_sign": {"agree": 3, "disagree": 0, "too_close_to_tell": 2}, "on_each_pair's_order": {"agree": 7, "disagree": 0, "too_close_to_tell": 3}, "mean_difference": 0.058, "mean_absolute_difference_as_percent_of_the_mean_size": 17.0, "mean_absolute_difference_in_changes_between_members_as_percent_of_their_mean_size": 12.7}, "DD-PBE0 against r²SCAN": {"on_each_member's_sign": {"agree": 3, "disagree": 0, "too_close_to_tell": 2}, "on_each_pair's_order": {"agree": 7, "disagree": 0, "too_close_to_tell": 3}, "mean_difference": -0.76, "mean_absolute_difference_as_percent_of_the_mean_size": 222.2, "mean_absolute_difference_in_changes_between_members_as_percent_of_their_mean_size": 49.6}, "HISS against r²SCAN": {"on_each_member's_sign": {"agree": 3, "disagree": 1, "too_close_to_tell": 1}, "on_each_pair's_order": {"agree": 7, "disagree": 0, "too_close_to_tell": 3}, "mean_difference": -0.896, "mean_absolute_difference_as_percent_of_the_mean_size": 262.0, "mean_absolute_difference_in_changes_between_members_as_percent_of_their_mean_size": 12.3}, "HSE06, relaxed against r²SCAN": {"on_each_member's_sign": {"agree": 4, "disagree": 0, "too_close_to_tell": 1}, "on_each_pair's_order": {"agree": 7, "disagree": 0, "too_close_to_tell": 3}, "mean_difference": -0.028, "mean_absolute_difference_as_percent_of_the_mean_size": 12.9, "mean_absolute_difference_in_changes_between_members_as_percent_of_their_mean_size": 11.5}}}, {"quantity": "the mean over sites of the barrier of the lowest hop found at charge 0 (O₂ moves to another place), in eV", "methods_and_checks": ["Plane-wave PAW DFT in our DFT code, in periodic amorphous cells of about 72 metal atoms that a learned potential quenched and r²SCAN relaxed. r²SCAN found the structures, and the hybrids are single points there. DD-PBE0 has 1/ε∞ of exact exchange, and HISS is a double range-separated hybrid. Each site is an O that was chosen beside its cell's widest void. \"HSE06, relaxed\" is no single point, but has each structure converged again in HSE06. At each charge DFT relaxed starting structures about the site. Where a first round of those gave a form of the wanted sort, with an even number of electrons, a learned potential proposed more. The lowest form of that sort was taken, which needn't be the lowest in the cell. Where hops were searched, it then settled, step by step, into any lower minimum that it reaches with its charge kept, either over less than 0.2 eV or, if that minimum is no hop away, by a way no higher than its lowest hop. The film wasn't annealed about it. The two added O stay bonded: as a molecule at 0, a superoxide at −1 and a peroxide at −2. Unlike other even forms, the molecule was relaxed with spin, as a triplet, and has to keep at least 1.4 of its spin of 2 on its own atoms. Two separate added O may lie lower, and so may the charge −4, as two oxide ions. The first starts lay within about 3.5 Å of the chosen O, and were followed wherever they relaxed to. No dispersion correction was added, which would lower a molecule's energy in the film. Its turning and rattling are treated as harmonic vibrations, which is crude in a wide void. A hop moves the defect by over 1.5 Å, or changes which anions are bonded to each other. It keeps its charge all the way, and in r²SCAN has a barrier back of at least 0.15 eV. Ways on which the charge leaves for a band weren't aimed at, and don't count. A hop may only cross the void that it's in, and leaving that can take several times as much, so the lowest doesn't show how mobile it is. It starts beside its cell's widest void, so the barriers to leaving that are probably higher than those between narrower places. Only the triplet's moves to other voids were aimed at, and at most sites only to those in which the molecule has at least 1.6 of its spin. That shuts out narrow voids, and any where it shares its spin with the film's O. A way counts if it keeps 1.4 at every minimum, though it may have less at a saddle. Splitting, or bonding to the film's O as a singlet, may be easier. A hop's barrier is r²SCAN's highest saddle over the start, with no zero-point energy or correction for images. Where it has several, those within 0.1 eV of that one were tested too, and some lower ones, as where its prefactor is large. Its rate adds the waiting time over any of them that lengthens the wait by a quarter or more in some method. An untested one may still be the slowest. A rate is along that one way, and counts no time in any minimum but the start. A hop's end may fall further. A single hop may be undone, so these aren't the activation energies of diffusion. A hop is a site's lowest of its sort in r²SCAN, even where the defect would sooner ionise. A site has no value where none of that sort was converged, and may have none where its search suggests a lower one, so those that have one needn't be typical. Nor has it one in a method in which the hop is shallow, with a filled level at its start or a counted saddle over the conduction edge or within 0.3 eV of it. Of a site's hops that end with the same sort of bonds among anions, only the lowest counts, and none does where a lower way was left unjoined. Two sites that lead to one form and hop count once. The methods share their sites, so they can agree on a difference that is only the sites' scatter. At 14 sites of seven such defects in two compositions, r²SCAN's search was repeated with about twice the starts and paths. Two, of F and Cl in an O's place, found lower starts and hadn't ended. Of the others' 14 lowest barriers, eight stayed within 0.05 eV, and six fell, by 3 to 23%, so a lower hop is often missed. Converged again in cells four times as large, in r²SCAN at the lower cutoff, 13 barriers moved by 0.06 eV (root mean square; 4% of their mean), and one of them by about 20%. Another, which moves 26 atoms, didn't converge there. At the same structures, 94 r²SCAN barriers, none of them O₂'s, differed in VASP by 0.05 eV (root mean square; 4% of their mean), and the oxide ion's by 9%. Against the RPA at the same structures, 131 barriers of F, Cl, N₂ and the oxide ion differed by 8% in r²SCAN, 4% in HSE06, 5% in DD-PBE0 and 14% in HISS (root mean squares, over their mean of 1.3 eV). These defects' prefactors weren't tested, and nor was the harmonic approximation. We know of no measured barrier or rate that is surely this defect's, so these values are unchecked."], "members": [{"member": "In:Ga:Zn = 2:1:2, cooled at 10 K/ps", "note": "Over 4 of 7 sites, with a standard error of about 0.33. Those that have it needn't be typical. At 4 of them, in some method and with electrons at the conduction edge, the defect may sooner change its charge.", "r²SCAN": 1.21, "HSE06": 1.31, "DD-PBE0": 1.31, "HISS": 1.35}, {"member": "In:Ga:Zn = 1:1:1, cooled at 10 K/ps", "note": "Over 6 of 8 sites, with a standard error of about 0.33. Those that have it needn't be typical. At 6 of them, in some method and with electrons at the conduction edge, the defect may sooner change its charge.", "r²SCAN": 1.77, "HSE06": 1.91, "DD-PBE0": 1.91, "HISS": 1.97, "HSE06, relaxed": 1.87}, {"member": "In:Ga:Zn = 1:2:1, cooled at 10 K/ps", "note": "Over 7 of 8 sites, with a standard error of about 0.34. At 7 of them, in some method and with electrons at the conduction edge, the defect may sooner change its charge.", "r²SCAN": 1.92, "HSE06": 2.05, "DD-PBE0": 2.06, "HISS": 2.13, "HSE06, relaxed": 2.04}, {"member": "In:Ga:Zn = 1:4:1, cooled at 10 K/ps", "note": "Over 7 of 8 sites, with a standard error of about 0.31. At 7 of them, in some method and with electrons at the conduction edge, the defect may sooner change its charge.", "r²SCAN": 2.14, "HSE06": 2.27, "DD-PBE0": 2.28, "HISS": 2.32, "HSE06, relaxed": 2.24}], "agreement": {"margin": 0.49, "all methods": {"on_each_member's_sign": {"agree": 4, "disagree": 0}, "on_each_pair's_order": {"agree": 3, "disagree": 0, "too_close_to_tell": 3}}, "HSE06 against r²SCAN": {"on_each_member's_sign": {"agree": 4, "disagree": 0}, "on_each_pair's_order": {"agree": 3, "disagree": 0, "too_close_to_tell": 3}, "mean_difference": 0.125, "mean_absolute_difference_as_percent_of_the_mean_size": 7.1, "mean_absolute_difference_in_changes_between_members_as_percent_of_their_mean_size": 4.1}, "DD-PBE0 against r²SCAN": {"on_each_member's_sign": {"agree": 4, "disagree": 0}, "on_each_pair's_order": {"agree": 3, "disagree": 0, "too_close_to_tell": 3}, "mean_difference": 0.13, "mean_absolute_difference_as_percent_of_the_mean_size": 7.4, "mean_absolute_difference_in_changes_between_members_as_percent_of_their_mean_size": 4.1}, "HISS against r²SCAN": {"on_each_member's_sign": {"agree": 4, "disagree": 0}, "on_each_pair's_order": {"agree": 3, "disagree": 0, "too_close_to_tell": 3}, "mean_difference": 0.182, "mean_absolute_difference_as_percent_of_the_mean_size": 10.4, "mean_absolute_difference_in_changes_between_members_as_percent_of_their_mean_size": 7.8}, "HSE06, relaxed against r²SCAN": {"on_each_member's_sign": {"agree": 3, "disagree": 0}, "on_each_pair's_order": {"agree": 0, "disagree": 0, "too_close_to_tell": 3}, "mean_difference": 0.107, "mean_absolute_difference_as_percent_of_the_mean_size": 5.5, "mean_absolute_difference_in_changes_between_members_as_percent_of_their_mean_size": null}}}, {"quantity": "the mean over sites of log10 of the rate per second of the lowest hop found at charge 0 (O₂ moves to another place), at 400 °C", "methods_and_checks": ["Plane-wave PAW DFT in our DFT code, in periodic amorphous cells of about 72 metal atoms that a learned potential quenched and r²SCAN relaxed. r²SCAN found the structures, and the hybrids are single points there. DD-PBE0 has 1/ε∞ of exact exchange, and HISS is a double range-separated hybrid. Each site is an O that was chosen beside its cell's widest void. \"HSE06, relaxed\" is no single point, but has each structure converged again in HSE06. At each charge DFT relaxed starting structures about the site. Where a first round of those gave a form of the wanted sort, with an even number of electrons, a learned potential proposed more. The lowest form of that sort was taken, which needn't be the lowest in the cell. Where hops were searched, it then settled, step by step, into any lower minimum that it reaches with its charge kept, either over less than 0.2 eV or, if that minimum is no hop away, by a way no higher than its lowest hop. The film wasn't annealed about it. The two added O stay bonded: as a molecule at 0, a superoxide at −1 and a peroxide at −2. Unlike other even forms, the molecule was relaxed with spin, as a triplet, and has to keep at least 1.4 of its spin of 2 on its own atoms. Two separate added O may lie lower, and so may the charge −4, as two oxide ions. The first starts lay within about 3.5 Å of the chosen O, and were followed wherever they relaxed to. No dispersion correction was added, which would lower a molecule's energy in the film. Its turning and rattling are treated as harmonic vibrations, which is crude in a wide void. A hop moves the defect by over 1.5 Å, or changes which anions are bonded to each other. It keeps its charge all the way, and in r²SCAN has a barrier back of at least 0.15 eV. Ways on which the charge leaves for a band weren't aimed at, and don't count. A hop may only cross the void that it's in, and leaving that can take several times as much, so the lowest doesn't show how mobile it is. It starts beside its cell's widest void, so the barriers to leaving that are probably higher than those between narrower places. Only the triplet's moves to other voids were aimed at, and at most sites only to those in which the molecule has at least 1.6 of its spin. That shuts out narrow voids, and any where it shares its spin with the film's O. A way counts if it keeps 1.4 at every minimum, though it may have less at a saddle. Splitting, or bonding to the film's O as a singlet, may be easier. A hop's barrier is r²SCAN's highest saddle over the start, with no zero-point energy or correction for images. Where it has several, those within 0.1 eV of that one were tested too, and some lower ones, as where its prefactor is large. Its rate adds the waiting time over any of them that lengthens the wait by a quarter or more in some method. An untested one may still be the slowest. A rate is along that one way, and counts no time in any minimum but the start. A hop's end may fall further. A single hop may be undone, so these aren't the activation energies of diffusion. A hop is a site's lowest of its sort in r²SCAN, even where the defect would sooner ionise. A site has no value where none of that sort was converged, and may have none where its search suggests a lower one, so those that have one needn't be typical. Nor has it one in a method in which the hop is shallow, with a filled level at its start or a counted saddle over the conduction edge or within 0.3 eV of it. Of a site's hops that end with the same sort of bonds among anions, only the lowest counts, and none does where a lower way was left unjoined. Rates are from harmonic transition-state theory with quantum modes and no thermal expansion, times Skodje and Truhlar's tunnelling factor for a parabolic barrier. A prefactor is one saddle's rate divided by exp(−barrier/kT), so it includes the zero-point energy, which the barrier leaves out. Every method's rate has r²SCAN's prefactor, in which any other mode within 15 cm⁻¹ of zero counts as 15. Two sites that lead to one form and hop count once. The methods share their sites, so they can agree on a difference that is only the sites' scatter. At 14 sites of seven such defects in two compositions, r²SCAN's search was repeated with about twice the starts and paths. Two, of F and Cl in an O's place, found lower starts and hadn't ended. Of the others' 14 lowest barriers, eight stayed within 0.05 eV, and six fell, by 3 to 23%, so a lower hop is often missed. Converged again in cells four times as large, in r²SCAN at the lower cutoff, 13 barriers moved by 0.06 eV (root mean square; 4% of their mean), and one of them by about 20%. Another, which moves 26 atoms, didn't converge there. At the same structures, 94 r²SCAN barriers, none of them O₂'s, differed in VASP by 0.05 eV (root mean square; 4% of their mean), and the oxide ion's by 9%. Against the RPA at the same structures, 131 barriers of F, Cl, N₂ and the oxide ion differed by 8% in r²SCAN, 4% in HSE06, 5% in DD-PBE0 and 14% in HISS (root mean squares, over their mean of 1.3 eV). These defects' prefactors weren't tested, and nor was the harmonic approximation. We know of no measured barrier or rate that is surely this defect's, so these values are unchecked."], "members": [{"member": "In:Ga:Zn = 2:1:2, cooled at 10 K/ps", "note": "Over 4 of 7 sites, with a standard error of about 2.70. Those that have it needn't be typical. At 4 of them, in some method and with electrons at the conduction edge, the defect may sooner change its charge.", "r²SCAN": 2.8, "HSE06": 1.8, "DD-PBE0": 1.7, "HISS": 1.3}, {"member": "In:Ga:Zn = 1:1:1, cooled at 10 K/ps", "note": "Over 5 of 8 sites, with a standard error of about 2.71. Those that have it needn't be typical. At 5 of them, in some method and with electrons at the conduction edge, the defect may sooner change its charge.", "r²SCAN": -2.3, "HSE06": -3.5, "DD-PBE0": -3.6, "HISS": -4.1, "HSE06, relaxed": -3.3}, {"member": "In:Ga:Zn = 1:2:1, cooled at 10 K/ps", "note": "Over 6 of 8 sites, with a standard error of about 2.36. Those that have it needn't be typical. At 6 of them, in some method and with electrons at the conduction edge, the defect may sooner change its charge.", "r²SCAN": -0.3, "HSE06": -1.2, "DD-PBE0": -1.2, "HISS": -1.7, "HSE06, relaxed": -1.1}, {"member": "In:Ga:Zn = 1:4:1, cooled at 10 K/ps", "note": "Over 7 of 8 sites, with a standard error of about 2.46. At 7 of them, in some method and with electrons at the conduction edge, the defect may sooner change its charge.", "r²SCAN": -3.8, "HSE06": -4.8, "DD-PBE0": -4.9, "HISS": -5.2, "HSE06, relaxed": -4.6}], "agreement": {"margin": 3.83, "all methods": {"on_each_member's_sign": {"agree": 0, "disagree": 0, "too_close_to_tell": 4}, "on_each_pair's_order": {"agree": 2, "disagree": 0, "too_close_to_tell": 4}}, "HSE06 against r²SCAN": {"on_each_member's_sign": {"agree": 0, "disagree": 0, "too_close_to_tell": 4}, "on_each_pair's_order": {"agree": 2, "disagree": 0, "too_close_to_tell": 4}, "mean_difference": -1.02, "mean_absolute_difference_as_percent_of_the_mean_size": null, "mean_absolute_difference_in_changes_between_members_as_percent_of_their_mean_size": null}, "DD-PBE0 against r²SCAN": {"on_each_member's_sign": {"agree": 0, "disagree": 0, "too_close_to_tell": 4}, "on_each_pair's_order": {"agree": 2, "disagree": 0, "too_close_to_tell": 4}, "mean_difference": -1.1, "mean_absolute_difference_as_percent_of_the_mean_size": null, "mean_absolute_difference_in_changes_between_members_as_percent_of_their_mean_size": null}, "HISS against r²SCAN": {"on_each_member's_sign": {"agree": 0, "disagree": 0, "too_close_to_tell": 4}, "on_each_pair's_order": {"agree": 2, "disagree": 0, "too_close_to_tell": 4}, "mean_difference": -1.52, "mean_absolute_difference_as_percent_of_the_mean_size": null, "mean_absolute_difference_in_changes_between_members_as_percent_of_their_mean_size": null}, "HSE06, relaxed against r²SCAN": {"on_each_member's_sign": {"agree": 0, "disagree": 0, "too_close_to_tell": 3}, "on_each_pair's_order": {"agree": 0, "disagree": 0, "too_close_to_tell": 3}, "mean_difference": -0.867, "mean_absolute_difference_as_percent_of_the_mean_size": null, "mean_absolute_difference_in_changes_between_members_as_percent_of_their_mean_size": null}}}]}